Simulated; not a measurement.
{"formula": "TmOI", "space_group": "P4/nmm", "property": "point defect", "of": {"defect": "Zr on Tm's site"}, "method": {"name": "r²SCAN+rVV10 supercell at one k-point, searched from several starting structures in PBEsol, corrected for its size, and set against HSE06's band edges", "program": "VASP 6.6.1, with our DFT code for the band edges and the permittivity, our DFT code for the search for higher spins, and pydefect 0.10.1 for the correction"}, "notes": ["Charges from +1 to −1 were calculated, in a supercell of 48 atoms whose images lie 10.9 Å apart. There, at one mean-value k-point, away from Γ, VASP relaxed eight defect structures with PBEsol, and then, with r²SCAN+rVV10, the best at each charge that the defect held. A relaxation stops, often at its first step in the second functional, once it is predicted to gain under 4 meV more in the first or 8 meV in the second, and that gain is counted. One that runs out of steps may have up to 50 meV left. The size correction (after Kumagai and Oba) uses a static permittivity of 5.8 to 15.6 by axis.", "The competing phases have Tm only as trivalent, so a real phase with another valence could raise the defect's least cost.", "Where Zr has a partly filled d or f shell, its levels are less sure, since r²SCAN misplaces such a shell.", "The remaining notes are on the crystal's structure and ground state.", "Tm is calculated as trivalent, with its 4f electrons held in the core, so their moment and levels are left out. Its PAW file is pslibrary's, regenerated with an added f projector that was set by agreement with VASP.", "Tm's empty 4f level may really lie below the conduction band, and narrow the gap.", "The gap in r²SCAN+rVV10 is usually too narrow, unless a real 4f level lies inside it.", "With spin–orbit coupling a gap in r²SCAN+rVV10 is usually too narrow, so it needn't be nearer the real one than the gap without.", "The ground state's values with spin–orbit coupling are our DFT code's without it, plus the changes that VASP finds in r²SCAN, since our DFT code can't add it with our PAW files that hold 4f electrons in the core."], "caution": "Some of these results are doubtful; see the notes after them.", "structure": {"origin_choice": 2, "cell": {"a": 3.85, "c": 9.156}, "sites": [["Tm", "2c", 0.25, 0.25, 0.1155], ["O", "2a", 0.75, 0.25, 0], ["I", "2c", 0.25, 0.25, 0.6786]], "relaxed_in": "r²SCAN+rVV10", "starting_structure": "a measured one from the Crystallography Open Database"}, "values": {"host_band_gap_eV": 4.27, "stable_charges": null, "transition_levels": [{"charges": "+1/0", "above_valence_band_eV": 2.94, "below_conduction_band_eV": 1.33}], "formation_energy_with_fermi_level_at_valence_band_top_eV": {"+1": -2.44, "0": 0.5}, "formation_energy_with_fermi_level_in_mid_gap_eV": -0.3, "growth_for_these_energies": {"favours_the_defect": "most", "chemical_potentials_from_elements_at_0_K_eV": {"Zr": -0.49, "Tm": -2.5}, "in_equilibrium_with": ["solid ZrI₂ from the Materials Project", "solid ZrO₂ from the Materials Project"]}, "unpaired_electrons_outside_4f_shells": {"+1": 0, "0": 1}, "capture_of_a_carrier": {"charge_before": 0, "captures": "hole", "zero_phonon_line_eV": 2.94, "relaxation_energy_eV": null, "mean_phonon_energy_meV": null, "huang_rhys_factor": null, "classical_barrier_to_nonradiative_capture_eV": null, "emission_peak_if_radiative_eV": null, "emission_width_at_300_K_eV": null}}, "ground_state": {"method": "r²SCAN+rVV10", "program": "our DFT code", "energy_above_hull_meV_per_atom": 0, "magnetic_order_without_4f_moments": "none"}, "notes_on_the_results": {"notes": ["Aligned by the mean electrostatic potential, HSE06's valence-band top lies 0.34 eV below r²SCAN+rVV10's, and its conduction-band bottom 0.23 eV above r²SCAN+rVV10's, whose gap is 3.70 eV with the supercell's settings. These values leave out spin–orbit coupling, which narrows the ground state's gap by 0.22 eV. The 4f electrons of Tm are held in the core, so any band edge, level or trapping that they would bring is left out. Unless it is said below, a deep level stays put while those edges move, so its depth changes by that edge's shift.", "It isn't known whether the defect can turn negative.", "At a charge of +1, it has 4 O at 2.09 Å, where Tm had 4 O at 2.20 Å. At a charge of 0, with one unpaired electron and 87% of the atoms' spin on one Zr, it has 4 O at 2.16 Å, where Tm had 4 O at 2.20 Å.", "Where a closed shell's last filled and first empty orbitals lay close in energy and were at least partly localised, our DFT code relaxed it in r²SCAN+rVV10 both without spin and as a triplet. For the charge of −1, where they lay 0.05 eV apart, the triplet puts an electron into the conduction band, and so isn't counted as a state of the defect; its total energy is 0.24 eV lower than the closed shell's. With the true, wider gap the defect might hold such a triplet, so the spin at −1 is unsure in r²SCAN+rVV10. No state with opposed spins and no net moment was sought.", "For the charge of −1 the higher spin is passed over only for how its spread carriers are counted. With the true, wider gap the defect might hold them otherwise than in r²SCAN+rVV10, and that spin might then be the lower. So the energy at a charge of −1 turns on that, and isn't settled. That leaves the list of stable charges unsettled.", "At a charge of 0 the defect can capture a hole from the valence-band top, which frees 2.94 eV. The energy that the atoms then give to phonons is too sensitive to the small forces that were left on the initial structure, so it isn't given, and nor is what follows from it. Any error in HSE06's gap passes into these energies. Transitions within Zr's own d or f shells weren't calculated. The hole is taken from its band's edge, though by this method it first traps itself in this crystal, by perhaps 0.25 eV, which would lower the zero-phonon line by as much.", "These numbers aren't settled, and are only for information. The charges that came out stable are +1 and 0. With the Fermi level at the valence-band top, the formation energy came out at 4.99 eV at a charge of −1.", "I₂ and O₂ are taken as no richer than at 1000 K and 1 bar, and all else is at 0 K. With the Fermi level less than 2.44 eV above the valence-band top its energy is below zero, so it would form until it had pushed the Fermi level back.", "Only the nearest neighbours are listed, so longer bonds may be left out. HSE06 often makes so wide a gap too narrow, by a few tenths of an eV or, in the widest, by over 2 eV, so levels may lie further from one edge or both than is given, and one just inside the true gap may be missed. The edges' error also passes into the formation energies of charged states, and of those with a shallow or localised carrier.", "The remaining notes are on the crystal's structure and ground state.", "Learned potentials relaxed some other structures of this formula and put them higher, and DFT didn't calculate them, so one may still be lower.", "The ground state's band edges weren't searched for again with spin–orbit coupling, so its gap with that may be too wide."], "on_the_method": {"known_error": "Twenty donors' levels were 0.15 eV from measured ones on average, but the seven deeper than 0.1 eV were 0.4 off and the worst 1.4; formation energies were 0.5 eV off for Schottky and Frenkel pairs, nearly all in halides, and a like calculation of neutral oxygen vacancies was 0.8 eV off."}}, "run_times": {"this_property": ["Our DFT code, r²SCAN single point, 2 runs (6 atoms): 8 s (294 k-points) and 10 s (72 k-points) on 4 vCPUs (Intel Xeon).", "Our DFT code, r²SCAN single point with band energies, 3 runs (6 atoms): from 6 s (72 k-points, bands at 13 k-points) to 8 s (72 k-points, bands at 65 k-points) on 4 vCPUs (Intel Xeon), summing to 20 s.", "Our DFT code, HSE06 single point with band energies (6 atoms, 36 k-points, bands at 1 k-point): 10 s on 16 vCPUs (AMD EPYC).", "Our DFT code, r²SCAN DFPT Γ-point phonons, permittivity and Born charges with their ground state (6 atoms, 72 k-points, 480-point k-mesh for the field's response in a reduced basis, 1,536-point k-mesh for the sum of the electric susceptibility): 11 min on 4 vCPUs (Intel Xeon).", "pydefect, finite-size charge corrections, 11 runs: 1 to 5 s each on 4 vCPUs (AMD EPYC), summing to 25 s.", "Our DFT code, r²SCAN+rVV10 relaxation of a supercell's atoms, to compare its spins, 2 runs (48 atoms, 1 k-point): 99 s (3 steps) and 4.7 min (spin-polarised, 4 steps) on 4 vCPUs (Intel Xeon).", "Its runs, timed or not, include those on the perfect crystal, and any on an element, but not those behind its hull of competing phases."]}}